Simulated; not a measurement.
{"formula": "Rb2CoPu3O12", "space_group": "P-1", "property": "electric field gradients and quadrupole couplings", "method": {"name": "r²SCAN+U (U = 2.3 eV on Co and 1 eV on Pu)", "program": "dft", "known_error": "In our tests on 74 crystals, none a known magnet or with a U, 83 quadrupole couplings lay typically 10% from the measured ones, but small ones can be far off, and in four salts with nearly degenerate d orbitals Fe's Mössbauer splittings were mostly 1.6 to 3 times too large."}, "notes": ["The gradients are for atoms at rest. Vzz is the tensor's principal value of largest size. A coupling is the size of eQVzz/h, for the isotope's tabulated quadrupole moment Q (Stone, IAEA, INDC(NDS)-0833, 2021). A site's number counts its element's sites in the structure's order.", "Spin–orbit coupling is left out, which can move the gradients at and beside Pu. In our tests it moved some heavy elements' by next to nothing, and Bi's in Bi₂Se₃ by over half.", "The gradients are those of the magnetic state, whose order, uneven filling of the orbitals or slight distortion can give a site a gradient or an asymmetry that the structure's symmetry forbids. Where it makes a site's atoms differ, the largest is given. An NQR line leaves out the hyperfine field of that order, which would split it.", "The remaining notes are on the crystal's structure and ground state.", "In our tests on oxides, the gap in r²SCAN with a U missed measured ones by 0.5 eV on average, and was about as often too wide as too narrow.", "With spin–orbit coupling a gap in r²SCAN+U is usually too narrow, so it needn't be nearer the real one than the gap without.", "r²SCAN+U can choose the wrong magnetic order, or give one to a crystal that really has none.", "With a U, an order of the d orbitals can distort a crystal far more than it really does."], "caution": "Some of these results are doubtful; see the notes after them.", "values": {"sites": {"Rb": {"Vzz_1e21_V_per_m2": -4.2, "asymmetry": 0.18, "isotope": "87Rb", "quadrupole_coupling_size_MHz": 13.6, "highest_NQR_line_MHz": 6.81}, "Co": {"Vzz_1e21_V_per_m2": 4.46, "asymmetry": 0.58, "Vzz_axis": "towards a neighbouring O", "isotope": "59Co", "quadrupole_coupling_size_MHz": 45.3, "highest_NQR_line_MHz": 9.37}, "Pu1": {"Vzz_1e21_V_per_m2": null}, "Pu2": {"Vzz_1e21_V_per_m2": null}, "Pu3": {"Vzz_1e21_V_per_m2": null}, "O1": {"Vzz_1e21_V_per_m2": 5.23, "asymmetry": 0.39, "isotope": "17O", "quadrupole_coupling_size_MHz": 3.24, "highest_NQR_line_MHz": 0.945}, "O2": {"Vzz_1e21_V_per_m2": 5.58, "asymmetry": 0.28, "isotope": "17O", "quadrupole_coupling_size_MHz": 3.46, "highest_NQR_line_MHz": 1.02}, "O3": {"Vzz_1e21_V_per_m2": 6.79, "asymmetry": 0.55, "isotope": "17O", "quadrupole_coupling_size_MHz": 4.2, "highest_NQR_line_MHz": 1.2}, "O4": {"Vzz_1e21_V_per_m2": 5.04, "asymmetry": 0.24, "isotope": "17O", "quadrupole_coupling_size_MHz": 3.12, "highest_NQR_line_MHz": 0.926}, "O5": {"Vzz_1e21_V_per_m2": 5.6, "asymmetry": 0.83, "isotope": "17O", "quadrupole_coupling_size_MHz": 3.47, "highest_NQR_line_MHz": 0.943}, "O6": {"Vzz_1e21_V_per_m2": 3.21, "asymmetry": 0.58, "isotope": "17O", "quadrupole_coupling_size_MHz": 1.99, "highest_NQR_line_MHz": 0.563}}}, "structure": {"cell": {"a": 7.252, "b": 7.295, "c": 7.326, "alpha": 94.03, "beta": 115.14, "gamma": 119.62}, "sites": [["Rb", "2i", 0.2306, 0.8728, 0.6248], ["Co", "1a", 0, 0, 0], ["Pu", "1c", 0, 0.5, 0], ["Pu", "1e", 0.5, 0.5, 0], ["Pu", "1h", 0.5, 0.5, 0.5], ["O", "2i", 0.088, 0.4919, 0.8009], ["O", "2i", 0.1292, 0.8346, 0.0479], ["O", "2i", 0.2253, 0.1923, 0.3287], ["O", "2i", 0.2632, 0.1968, 0.9165], ["O", "2i", 0.3328, 0.5254, 0.6249], ["O", "2i", 0.3651, 0.6017, 0.2153]], "relaxed_in": "r²SCAN+U (U = 2.3 eV on Co and 1 eV on Pu)", "starting_structure": "a calculated one from the Alexandria database"}, "ground_state": {"method": "r²SCAN+U", "program": "dft", "energy_above_hull_meV_per_atom": 72, "magnetic_order": "ferromagnetic", "kind_of_order_is_decided_in_this_method": false}, "notes_on_the_results": {"notes": ["In 10²¹ V/m², Vzz comes out as +113 (asymmetry 0.11) at Pu1, +50.8 (asymmetry 0.87) at Pu2 and −71.2 (asymmetry 0.75) at Pu3. That isn't given as a value, since the f shell may be partly filled, and this calculation can't be relied on for which of its orbitals are filled.", "By Löwdin's projections, Co's d orbitals hold 6.90 electrons, and dxy + dx²−y² − (dxz + dyz)/2 − dz² is +0.57, with z along the axis of Vzz. These counts move charge from anions to cations, so they compare only between sites with like neighbours, and to about 0.03 electron. A positive imbalance makes Vzz more positive, but uneven p orbitals, which aren't counted, often outweigh it.", "Where the asymmetry is near 1, Vzz's sign and axis say little.", "The remaining notes are on the crystal's structure and ground state.", "The crystal's relaxation moved far from the starting structure.", "The crystal's relaxation began in space group R-3m with 18 atoms in the primitive cell, and didn't keep that symmetry.", "The ground state's moments on plutonium are the spins alone, without the orbital moments that spin–orbit coupling brings. The real moments on plutonium, and their order, may be quite different, or they may vanish.", "The electrons with a U may settle in several states, and this is the lowest that a search found in this cell."]}, "run_times": {"this_property": ["r²SCAN+U single point with electric field gradients (18 atoms, 144 k-points, spin-polarised): 69 s on 16 vCPUs (Intel Xeon).", "r²SCAN+U single point (18 atoms, 144 k-points, spin-polarised): 2.5 min on 16 vCPUs (Intel Xeon).", "Together these used 58 vCPU-minutes."]}}